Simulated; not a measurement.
{"material": "amorphous SiO₂/largely crystalline HfO₂ with an oxide layer of 75% Ac and 25% Sr", "family": "dipole layers between amorphous silica and largely crystalline hafnia", "design": {"dopant": "Ac", "codopant": "Sr", "share": 25}, "added_cations_1e14_per_cm2": {"Ac": 5.44, "Sr": 1.81}, "method": "Learned potentials made this structure. NEP89 quenched the two films, and PET-MAD relaxed them, and then, with every mass set to 25 u, melted the middle of the stack at 5000 K, held it at 3200 K for 4.5 ps, cooled it to 1400 K in 9 ps and then to 100 K, and relaxed it. r²SCAN at 500 eV (PAW, Γ point, dipole correction) then relaxed it for up to 12 steps, towards 0.12 eV/Å. Atoms tagged 0 stayed where the potentials put them, and those tagged 2 moved as one body. The undoped stacks' and crystalline oxides' values were calculated beforehand in the DFT code, with the same PAW files. A threshold shift is the vacuum step of a blank, which is the same stack with a layer of HfO₂, less this stack's.", "check_against_measurements": "This method missed its check: for six elements, differences between mean shifts were 0.32 V off, where 0.25 was allowed and predicting no change gives 0.44. That supports a large change's direction, and not its size. The other quantities are unchecked. No measured shift was compared for Ac. Measured with Sr alone, in other stacks: the most negative of five caps of unknown dose (Kirsch et al., Applied Physics Letters, 2008), whose shifts were 0.25 to 0.6 V in size (Sivasubramani et al., VLSI Symposium 2007).", "limits": "There is no silicon channel, gate metal or fixed charge, and the layer was put at the interface by hand. The potentials have no explicit long-range electrostatics. PET-MAD's energies favour large dipoles more than r²SCAN's do, so it probably exaggerates differences between layers. The slab's free faces can set its gap. The melt's height is fixed by an assumed volume for each oxide, which the added thickness mostly repeats.", "note": "This is one small glass. Its step scatters from glass to glass by 0.6 to 1.2 V, depending on the layer, so only the mean of many is a prediction. A state's shares are as the DFT code divides it among the atoms, and another division would give other shares.", "zero_of_the_shifts": "The blank only adds HfO₂ to HfO₂, which should shift nothing, yet its vacuum step lies 0.26 ± 0.05 V from that of the stack with no layer, for an unknown cause. So the zero of these shifts is unsure by about that much, and those from the blank were mostly more negative than the measured ones.", "threshold_shift_of_all_cells_V": {"mean": -0.721, "standard_error": 0.079, "cells": 128, "mean_from_the_stack_with_no_layer": -0.456}, "r2SCAN": {"vacuum_step_hafnia_less_silica_eV": -0.982, "slab_gap_eV": 4.038, "highest_filled_state_shares": {"O": 0.92, "Si": 0.0, "Hf": 0.01, "Sr": 0.01, "Ac": 0.06}, "lowest_empty_state_shares": {"O": 0.39, "Si": 0.0, "Hf": 0.61, "Sr": 0.0, "Ac": 0.0}, "threshold_shift_V": -0.538, "largest_force_left_eV_per_angstrom": 0.699, "dopants": {"Ac": {"effective_coordination_number": 5.21, "oxygen_bond_angstrom": 2.51, "share_of_its_oxygens_on_Si": 0.56, "share_of_its_oxygens_on_Hf": 0.52}, "Sr": {"effective_coordination_number": 6.23, "oxygen_bond_angstrom": 2.546, "share_of_its_oxygens_on_Si": 0.25, "share_of_its_oxygens_on_Hf": 0.75}}, "Si_O_Si_bridges": 42, "oxygens_on_one_Si": 12, "O_O_bonds": 0}, "structure_from_the_learned_potentials": {"cell_angstrom": [10.5, 10.5, 30.0], "elements": "O Si O Si O O O Si O O Si Si O O Si Si O Si O Si O O O O O O Si O O Si Si O Si O O O O O O O O O Si O Si Si Si Si O O O O O O O O Si Si O O O O Si Si O O Si O O O O Si O O Hf O Hf O O O O O O O Hf Hf O Hf O O O O O O O O O O O Hf O Hf O O O Hf Hf O Hf O Hf O O O O Hf O O O O O Hf Hf Hf O Hf O Hf O O O O O Hf Hf O Hf Hf Hf O Hf O Hf O Sr O O O Sr O O O Ac O Ac O O Ac Ac O O Ac Ac", "tags": "1001101011100111000101100011100111001000000110010111100010001011001111101211211111111112221221112222222121112221222121212221111122212112222111221111111111111111111", "positions_angstrom": [[6.562, 0.008, 15.54], [8.084, 5.656, 6.708], [2.458, 1.23, 7.904], [0.778, 1.31, 12.044], [3.863, 6.151, 10.088], [4.621, 7.228, 5.613], [2.599, 3.012, 9.93], [8.967, 0.831, 7.292], [3.406, 7.043, 12.74], [5.956, 7.518, 10.024], [3.024, 3.277, 11.45], [7.81, 8.662, 6.909], [7.625, 8.585, 8.542], [8.379, 6.63, 10.719], [2.937, 6.31, 11.426], [6.471, 9.014, 9.603], [8.011, 5.58, 8.336], [2.859, 3.557, 5.875], [8.404, 7.239, 6.381], [6.687, 6.596, 16.733], [5.014, 1.647, 7.35], [6.688, 7.323, 12.467], [9.941, 2.263, 12.048], [6.356, 9.006, 6.277], [0.539, 3.223, 8.072], [4.599, 8.04, 8.076], [6.128, 3.404, 10.989], [9.304, 4.288, 10.356], [6.255, 5.036, 10.829], [5.016, 5.669, 6.027], [3.93, 6.607, 8.502], [6.789, 9.625, 11.078], [1.22, 7.401, 9.287], [2.509, 4.769, 11.877], [9.648, 1.973, 6.343], [4.716, 5.544, 7.604], [1.038, 0.737, 10.548], [10.43, 6.488, 9.06], [6.643, 5.344, 5.943], [5.637, 10.237, 8.866], [2.336, 6.854, 8.26], [2.965, 3.714, 7.486], [6.07, 1.26, 8.497], [7.443, 3.136, 11.956], [6.768, 6.56, 11.034], [10.417, 3.417, 6.553], [4.815, 8.59, 6.547], [6.794, 8.99, 12.596], [9.85, 0.458, 8.586], [9.642, 9.453, 10.851], [6.339, 10.276, 19.1], [2.095, 2.303, 12.391], [1.597, 7.117, 10.879], [3.967, 4.629, 5.28], [7.546, 1.38, 7.85], [0.984, 8.976, 9.152], [5.182, 0.004, 14.652], [3.644, 0.997, 6.762], [3.87, 9.921, 6.332], [9.304, 4.615, 6.323], [4.648, 3.206, 11.724], [1.226, 3.705, 5.571], [9.089, 5.705, 9.564], [9.071, 3.65, 11.877], [8.76, 9.914, 6.504], [3.258, 1.998, 5.515], [0.063, 10.161, 9.777], [5.464, 9.395, 13.435], [6.076, 2.397, 9.714], [9.555, 4.614, 13.052], [0.55, 0.163, 13.137], [2.073, 2.758, 8.438], [0.708, 2.222, 15.58], [3.244, 9.11, 22.899], [1.711, 8.876, 19.206], [8.57, 7.753, 21.077], [1.492, 7.996, 23.184], [1.488, 7.731, 20.935], [1.483, 2.486, 21.092], [7.928, 2.367, 16.247], [10.164, 8.006, 18.963], [8.442, 5.288, 20.221], [4.964, 1.974, 20.846], [1.42, 5.202, 20.997], [3.064, 1.176, 20.473], [3.274, 6.235, 20.564], [10.352, 2.556, 18.999], [10.243, 0.083, 24.287], [8.492, 4.181, 24.713], [4.99, 4.18, 24.72], [5.135, 5.298, 20.608], [8.494, 1.375, 24.662], [1.495, 9.435, 24.711], [6.879, 7.668, 19.188], [3.548, 4.687, 14.988], [0.156, 5.326, 18.754], [10.242, 9.111, 22.898], [8.491, 9.433, 24.713], [4.992, 6.623, 24.663], [3.244, 5.33, 24.289], [10.24, 1.333, 22.702], [3.244, 0.08, 24.29], [1.489, 6.625, 24.656], [8.47, 2.476, 21.13], [1.488, 1.376, 24.659], [10.17, 1.394, 20.594], [10.225, 6.429, 20.502], [1.338, 9.008, 17.266], [6.743, 0.081, 24.289], [3.245, 3.861, 22.898], [8.491, 2.745, 23.187], [8.635, 0.021, 20.424], [6.738, 3.862, 22.9], [3.244, 1.334, 22.707], [4.993, 9.432, 24.716], [1.445, 3.892, 19.458], [6.737, 6.584, 22.707], [3.532, 10.086, 19.242], [6.74, 9.112, 22.897], [2.791, 2.298, 18.891], [10.242, 6.583, 22.703], [8.491, 7.996, 23.187], [6.741, 5.33, 24.291], [10.325, 7.697, 16.631], [4.964, 7.88, 20.958], [8.37, 9.028, 19.131], [8.296, 7.022, 16.88], [5.024, 8.594, 19.025], [1.495, 4.183, 24.713], [3.244, 6.584, 22.705], [4.996, 1.374, 24.665], [3.977, 9.786, 15.479], [8.494, 6.622, 24.657], [6.803, 1.046, 17.258], [6.834, 6.341, 20.69], [10.244, 3.859, 22.898], [4.992, 7.994, 23.188], [1.494, 2.745, 23.186], [10.243, 5.331, 24.286], [3.025, 4.97, 19.013], [6.902, 1.282, 20.561], [8.576, 10.162, 17.497], [4.992, 2.744, 23.19], [6.741, 1.336, 22.705], [2.689, 0.966, 16.68], [6.522, 5.168, 17.542], [5.114, 2.067, 16.879], [5.505, 7.718, 17.17], [4.937, 3.662, 18.774], [8.152, 9.409, 13.311], [6.166, 6.229, 15.222], [10.122, 8.815, 15.079], [4.003, 7.302, 15.033], [0.734, 6.227, 15.764], [9.387, 0.632, 15.073], [7.098, 2.358, 18.903], [3.262, 7.55, 18.961], [5.576, 3.563, 14.919], [1.204, 4.231, 14.48], [1.194, 0.05, 20.227], [4.839, 1.476, 14.125], [8.706, 4.085, 17.97], [10.151, 8.274, 12.71]]}, "structure_after_r2SCAN": {"cell_angstrom": [10.5, 10.5, 30.0], "elements": "O Si O Si O O O Si O O Si Si O O Si Si O Si O Si O O O O O O Si O O Si Si O Si O O O O O O O O O Si O Si Si Si Si O O O O O O O O Si Si O O O O Si Si O O Si O O O O Si O O Hf O Hf O O O O O O O Hf Hf O Hf O O O O O O O O O O O Hf O Hf O O O Hf Hf O Hf O Hf O O O O Hf O O O O O Hf Hf Hf O Hf O Hf O O O O O Hf Hf O Hf Hf Hf O Hf O Hf O Sr O O O Sr O O O Ac O Ac O O Ac Ac O O Ac Ac", "tags": "1001101011100111000101100011100111001000000110010111100010001011001111101211211111111112221221112222222121112221222121212221111122212112222111221111111111111111111", "positions_angstrom": [[6.331, 0.06, 15.405], [8.084, 5.656, 6.708], [2.458, 1.23, 7.904], [0.784, 1.286, 12.04], [3.884, 6.135, 10.076], [4.621, 7.228, 5.613], [2.647, 2.974, 9.907], [8.967, 0.831, 7.292], [3.482, 6.938, 12.762], [5.965, 7.518, 10.031], [3.039, 3.24, 11.43], [7.81, 8.662, 6.909], [7.625, 8.585, 8.542], [8.387, 6.614, 10.698], [2.968, 6.288, 11.43], [6.471, 9.016, 9.604], [8.011, 5.58, 8.336], [2.859, 3.557, 5.875], [8.404, 7.239, 6.381], [6.628, 6.599, 16.789], [5.014, 1.647, 7.35], [6.779, 7.366, 12.476], [10.018, 2.36, 12.094], [6.356, 9.006, 6.277], [0.539, 3.223, 8.072], [4.599, 8.04, 8.076], [6.135, 3.415, 10.953], [9.311, 4.253, 10.28], [6.26, 5.05, 10.885], [5.016, 5.669, 6.027], [3.93, 6.607, 8.502], [6.782, 9.654, 11.047], [1.226, 7.404, 9.306], [2.496, 4.73, 11.807], [9.648, 1.973, 6.343], [4.716, 5.544, 7.604], [0.994, 0.757, 10.526], [10.43, 6.488, 9.06], [6.643, 5.344, 5.943], [5.637, 10.237, 8.866], [2.336, 6.854, 8.26], [2.965, 3.714, 7.486], [6.07, 1.26, 8.497], [7.464, 3.069, 11.869], [6.785, 6.58, 11.054], [10.417, 3.417, 6.553], [4.815, 8.59, 6.547], [6.751, 9.052, 12.575], [9.85, 0.458, 8.586], [9.582, 9.425, 10.808], [6.245, 10.483, 18.9], [2.124, 2.259, 12.361], [1.623, 7.098, 10.884], [3.967, 4.629, 5.28], [7.546, 1.38, 7.85], [0.984, 8.976, 9.152], [4.926, -0.139, 14.569], [3.644, 0.997, 6.762], [3.87, 9.921, 6.332], [9.304, 4.615, 6.323], [4.668, 3.184, 11.718], [1.226, 3.705, 5.571], [9.096, 5.698, 9.55], [9.059, 3.672, 11.814], [8.76, 9.914, 6.504], [3.258, 1.998, 5.515], [0.042, 10.142, 9.785], [5.357, 9.438, 13.269], [6.051, 2.428, 9.671], [9.413, 4.752, 12.929], [0.53, 0.135, 13.105], [2.073, 2.758, 8.438], [0.599, 2.232, 15.469], [3.189, 9.257, 22.585], [1.67, 9.049, 18.943], [8.538, 7.893, 20.79], [1.436, 8.143, 22.871], [1.46, 7.904, 20.653], [1.42, 2.683, 20.781], [7.756, 2.47, 15.955], [10.106, 8.166, 18.732], [8.49, 5.406, 20.051], [4.888, 2.156, 20.556], [1.368, 5.36, 20.659], [2.982, 1.37, 20.156], [3.241, 6.409, 20.261], [10.299, 2.775, 18.701], [10.187, 0.23, 23.974], [8.436, 4.328, 24.4], [4.934, 4.327, 24.407], [5.018, 5.428, 20.44], [8.438, 1.522, 24.349], [1.439, 9.582, 24.398], [6.834, 7.953, 19.009], [3.371, 4.516, 14.903], [0.112, 5.563, 18.358], [10.186, 9.257, 22.584], [8.435, 9.579, 24.4], [4.936, 6.77, 24.35], [3.188, 5.477, 23.976], [10.184, 1.48, 22.389], [3.189, 0.226, 23.976], [1.434, 6.771, 24.343], [8.418, 2.664, 20.83], [1.432, 1.523, 24.346], [10.114, 1.603, 20.289], [10.159, 6.579, 20.219], [1.278, 9.018, 17.018], [6.687, 0.228, 23.976], [3.189, 4.008, 22.585], [8.435, 2.892, 22.874], [8.585, 0.216, 20.207], [6.683, 4.008, 22.586], [3.188, 1.48, 22.394], [4.937, 9.578, 24.403], [1.397, 4.098, 19.102], [6.681, 6.731, 22.394], [3.462, 10.256, 18.998], [6.684, 9.259, 22.584], [2.714, 2.486, 18.587], [10.186, 6.73, 22.39], [8.435, 8.143, 22.874], [6.685, 5.476, 23.978], [10.35, 7.596, 16.531], [4.863, 8.027, 20.652], [8.348, 9.219, 18.948], [8.261, 6.905, 16.697], [4.967, 8.786, 18.742], [1.439, 4.329, 24.4], [3.188, 6.731, 22.392], [4.94, 1.521, 24.352], [3.832, 9.536, 15.436], [8.438, 6.768, 24.344], [6.684, 1.164, 17.039], [6.782, 6.408, 20.285], [10.188, 4.005, 22.584], [4.936, 8.14, 22.875], [1.438, 2.892, 22.872], [10.188, 5.477, 23.973], [2.976, 5.182, 18.643], [6.839, 1.472, 20.274], [8.478, 10.346, 17.32], [4.936, 2.89, 22.876], [6.685, 1.482, 22.392], [2.684, 1.08, 16.309], [6.532, 5.574, 18.118], [5.008, 2.145, 16.734], [5.519, 7.82, 16.964], [4.861, 3.811, 18.506], [8.085, 9.522, 13.292], [6.016, 5.721, 15.543], [9.942, 8.663, 15.012], [3.677, 7.04, 15.234], [0.923, 6.328, 15.515], [9.31, 0.554, 14.991], [7.03, 2.542, 18.631], [3.221, 7.72, 18.638], [5.41, 3.397, 14.661], [1.097, 4.175, 14.295], [1.105, 0.248, 19.894], [4.288, 1.303, 14.163], [8.616, 4.199, 17.669], [9.99, 8.143, 12.687]]}, "run_times": ["melt and quench of 2 cells with the learned potential PET-MAD, 64 runs (163 atoms): 2,123 to 6,211 s each on 4 vCPUs (AMD EPYC, Intel Xeon).", "r²SCAN relaxation, 128 runs (163 atoms): 343 to 2,501 s each on 16 vCPUs (AMD EPYC, Intel Xeon).", "HSE06 single point, 4 runs (163 atoms): 776 to 2,224 s each on 16 vCPUs (AMD EPYC, Intel Xeon)."]}